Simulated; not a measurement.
{"formula": "Sc5TiZn4", "space_group": "P4/mmm", "property": "magnetocrystalline anisotropy and orbital moments", "method": {"name": "r²SCAN with spin–orbit coupling, in the projected form, by second variation, summed by tetrahedra", "program": "dft", "known_error": "On 20 ferromagnetic metals in our tests, given their measured structures and orders, it had the measured easy direction for 16 and the anisotropy constant within a factor of two for 10, but another order can reverse its sign. r²SCAN has no unique form for spins that can tilt. On 60 random magnets with small cells, in the DFT code but with smearing, older PAW data and coarser k-meshes, the spin–orbit part in its multicollinear form, which we trust less, differed from the projected form's by a median of 21%, and had the other sign for 6. In the projected form, second variation came within 10% of self-consistent runs for 56 of the 58 of those that had both."}, "notes": ["In the calculated order, spins are opposed in all of the Ti–Ti pairs at 3.29 Å and in none at 4.66 Å. The real crystal's pattern can be another.", "The anisotropy is for 0 K, and includes the dipolar energy. We haven't tested the orbital moments against measurements.", "The remaining notes are on the crystal's structure and ground state.", "r²SCAN can give a metal moments that are too large, or that the real one lacks, and can choose the wrong order."], "caution": "Some of these results are doubtful; see the notes after them.", "structure": {"cell": {"a": 3.293, "c": 17.582}, "sites": [["Sc", "1a", 0, 0, 0], ["Sc", "2g", 0, 0, 0.1918], ["Sc", "2g", 0, 0, 0.3869], ["Ti", "1d", 0.5, 0.5, 0.5], ["Zn", "2h", 0.5, 0.5, 0.0956], ["Zn", "2h", 0.5, 0.5, 0.29]], "relaxed_in": "r²SCAN", "starting_structure": "a calculated one from the Alexandria database"}, "values": {"anisotropy_constant_MJ_per_m3": 0.0064, "anisotropy_energy_meV_per_magnetic_atom": 0.0077, "easy_axis": "c", "direction_is_clear_of_the_k_point_error": true, "orbital_moments_μB": {"spins along c": {"Ti": -0.013}, "spins along a": {"Ti": -0.017}}}, "ground_state": {"method": "r²SCAN", "program": "dft", "energy_above_hull_meV_per_atom": 32, "magnetic_order": "antiferromagnetic"}, "notes_on_the_results": {"notes": ["Spin–orbit coupling is added to the collinear state by second variation. In r²SCAN the spin moments within atomic spheres are Ti ±1.29 μB.", "The easy axis is c. Spins at right angles to it, along a, cost 0.0077 meV per magnetic atom more, so K = 0.0064 MJ/m³, to within about 0.0006 from the k-points and how they are summed.", "In meV per magnetic atom, the energy along a less that along c is made of −0.0007 from spin–orbit coupling in second variation with smearing, −0.0004 from removing the smearing and +0.0087 from the dipolar fields between the atoms (without a sample's shape). Half the change in each element's spin–orbit energy is Sc +0.0032, Ti −0.0034, Zn −0.0006. That splits what two elements cause together equally between them, and would add up to the first part if second order were exact. The shares leave out what removing the smearing adds, so they are at best a rough guide to which element causes the anisotropy.", "Orbital moments are means over a site's atoms, projected on orthogonalised (Löwdin) atomic orbitals, in second variation, and positive where parallel to the atom's spin.", "The elements' parts nearly cancel, so second variation may be far off a self-consistent result.", "The dipolar part is summed over the spin density of the run without spin–orbit coupling. It leaves out each atom's field on itself, taking an atom to be all the points that lie nearest to it. With touching spheres as the atoms, it would be +0.0098 meV per magnetic atom, in place of +0.0087.", "In its projected form, r²SCAN sees the spin density only along the direction that is being tested, so a tilt of the spins away from that direction has no exchange field.", "The finest k-mesh has 1,152 points. The directions' energies are summed on it by tetrahedra, which have no smearing but converge more slowly with the k-mesh. The density, the spin and orbital moments and the elements' shares have a Gaussian smearing of 0.1 eV. The PAW data and the cutoff, of 396 eV, are the defaults of the DFT code."]}, "run_times": {"this_property": ["r²SCAN single point (20 atoms, 144 k-points, spin-polarised): 46 s on 8 vCPUs (Intel Xeon).", "NumPy and SciPy, dipolar sum over the spin density: 14 s on 8 vCPUs (Intel Xeon).", "r²SCAN single point with force-theorem magnetic anisotropy, continued from the converged state (20 atoms, 144 k-points, 1,152-point k-mesh for the non-self-consistent bands, spin-polarised): 10 min on 8 vCPUs (Intel Xeon).", "Together these used 88 vCPU-minutes."]}}